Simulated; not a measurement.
{"formula": "Mg7Ag5In", "space_group": "Imm2", "property": "Bader charges", "method": {"name": "r²SCAN, with Bader's analysis of the density", "program": "our DFT code", "known_error": "In our tests on over 100 crystals, our DFT code's and VASP's mean charges of an element differed by 0.01 e in the median, and by about 0.3 e at most, in perchlorates, where our DFT code's match a calculation with all the electrons."}, "notes": ["Sites are numbered by element in the order of the structure's list, and are given only where an element's atoms differ by 0.05 e or more.", "A Bader charge is not an oxidation state: in a salt it's usually smaller, and in an alloy it also counts how the atoms share the space.", "Our own script averages the atoms' charges, and gives any maximum of the density on a bond between two like atoms of a non-metal or metalloid to those atoms.", "Electrons between the atoms, as in an electride, count as an atom's unless the density has a maximum there."], "structure": {"cell": {"a": 5.543, "b": 9.661, "c": 9.731}, "sites": [["Mg", "2a", 0, 0, 0], ["Mg", "2a", 0, 0, 0.3592], ["Mg", "2b", 0, 0.5, 0.0364], ["Mg", "4d", 0, 0.3176, 0.7889], ["Mg", "4d", 0, 0.336, 0.3067], ["Ag", "2b", 0, 0.5, 0.5628], ["Ag", "8e", 0.2489, 0.2406, 0.5442], ["In", "2a", 0, 0, 0.6898]], "relaxed_in": "r²SCAN", "starting_structure": "a calculated one from the Alexandria database"}, "values": {"mean_charges_e": {"Mg": 1.38, "Ag": -1.71, "In": -1.09}, "charges_of_unlike_sites_e": {"Mg1": 1.48, "Mg2": 1.22, "Mg3": 1.44, "Mg4": 1.37, "Mg5": 1.39, "Ag1": -1.38, "Ag2": -1.8}, "mean_basin_volumes_Å3": {"Mg": 8.8, "Ag": 32.8, "In": 34.9}}, "ground_state": {"method": "r²SCAN", "program": "our DFT code", "energy_above_hull_meV_per_atom": 71, "magnetic_order": "none"}, "run_times": {"this_property": ["Our DFT code, r²SCAN single point with Bader charges (13 atoms, 375 k-points): 27 s on 16 vCPUs (Intel Xeon)."]}}